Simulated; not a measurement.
{"formula": "Mn2SnV3(PO4)6", "space_group": "P1", "property": "altermagnetism and spin splitting", "method": {"name": "r²SCAN+U (U = 1.7 eV on Mn and 1 eV on V)", "program": "dft", "known_error": "Its classing of a given order agreed with a second analysis for all 137 antiferromagnets in our tests, so it is as sure as the calculated order and structure."}, "notes": ["These values belong to the calculated collinear order, which may well not be the real one, and another order would have others.", "The values leave out spin–orbit coupling.", "The remaining notes are on the crystal's structure and ground state.", "In our tests on oxides, the gap in r²SCAN with a U missed measured ones by 0.5 eV on average, and was about as often too wide as too narrow.", "r²SCAN+U can choose the wrong magnetic order, or give one to a crystal that really has none.", "With a U, an order of the d orbitals can distort a crystal far more than it really does."], "caution": "The crystal's structure or ground state is in some doubt; see the notes after the results.", "values": {"is_altermagnet": false, "largest_spin_moment_within_a_sphere_μB": 4.34}, "structure": {"cell": {"a": 8.562, "b": 8.566, "c": 8.591, "alpha": 90.28, "beta": 119.69, "gamma": 119.87}, "sites": [["Mn", "1a", 0, 0, 0], ["Mn", "1a", 0.0097, 0.4952, 0.5062], ["Sn", "1a", 0.7137, 0.6439, 0.3579], ["V", "1a", 0.2825, 0.8564, 0.1426], ["V", "1a", 0.2877, 0.359, 0.6433], ["V", "1a", 0.7107, 0.1454, 0.8568], ["P", "1a", 0.1996, 0.4553, 0.245], ["P", "1a", 0.2122, 0.9616, 0.4615], ["P", "1a", 0.4999, 0.249, 0.041], ["P", "1a", 0.5008, 0.7549, 0.9567], ["P", "1a", 0.7892, 0.5408, 0.7509], ["P", "1a", 0.7915, 0.0451, 0.5464], ["O", "1a", 0.0149, 0.2598, 0.082], ["O", "1a", 0.0372, 0.7637, 0.4494], ["O", "1a", 0.1734, 0.4414, 0.4095], ["O", "1a", 0.1791, 0.9418, 0.2673], ["O", "1a", 0.1817, 0.1129, 0.4984], ["O", "1a", 0.1839, 0.6145, 0.1841], ["O", "1a", 0.324, 0.0879, 0.0596], ["O", "1a", 0.3276, 0.5887, 0.7662], ["O", "1a", 0.3802, 0.8111, 0.9968], ["O", "1a", 0.392, 0.3176, 0.8905], ["O", "1a", 0.4113, 0.4794, 0.2967], ["O", "1a", 0.4339, 0.0027, 0.6209], ["O", "1a", 0.5674, 0.4998, 0.6776], ["O", "1a", 0.5749, 0.9997, 0.3853], ["O", "1a", 0.6198, 0.1849, 0.0008], ["O", "1a", 0.6359, 0.704, 0.1169], ["O", "1a", 0.6736, 0.9178, 0.934], ["O", "1a", 0.6862, 0.4117, 0.2386], ["O", "1a", 0.8104, 0.3811, 0.8148], ["O", "1a", 0.8216, 0.0687, 0.7411], ["O", "1a", 0.8225, 0.8859, 0.5263], ["O", "1a", 0.8251, 0.5509, 0.5886], ["O", "1a", 0.9648, 0.7348, 0.9106], ["O", "1a", 0.9749, 0.2365, 0.5643]], "relaxed_in": "r²SCAN+U (U = 1.7 eV on Mn and 1 eV on V)", "starting_structure": "a calculated one from the Materials Project"}, "ground_state": {"method": "r²SCAN+U", "program": "dft", "energy_above_hull_meV_per_atom": 9, "magnetic_order": "antiferromagnetic", "kind_of_order_is_decided_in_this_method": false}, "notes_on_the_results": {"notes": ["In the calculated order, spins are opposed in all of the Mn2–V2 pairs at 2.90 Å and in all of the Mn1–V1 pairs at 2.98 Å. An element's sites are numbered as they come in the structure. The real crystal's pattern can be another.", "It isn't an altermagnet, since a translation takes one spin's atoms to the other's, which makes the two spins' bands the same at every k-point. None of the orders that were searched is one.", "The remaining notes are on the crystal's structure and ground state.", "The crystal's structure is within 0.1 Å of space group R3.", "The crystal's relaxation began in space group R3 with 36 atoms in the primitive cell, and didn't keep that symmetry.", "The magnetic order is undecided, since the lowest states are too close to rank with confidence."]}}